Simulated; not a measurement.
{"film": "amorphous In–Ga–Zn oxide (In:Ga:Zn = 1:3:6)", "defect": "an added H₂ molecule", "series": "H₂ molecules in amorphous In–Ga–Zn oxide (In:Ga:Zn = 1:3:6), from site to site", "method": "Plane-wave PAW DFT in our DFT code, at the one k-point (¼, ¼, ¼) and at the film's own fixed lattice. r²SCAN found the structures, with the middle of a smooth cutoff at 330 eV in the searches and then at 540 eV. HSE06, DD-PBE0 and HISS are single points at those structures, at 510 eV. DD-PBE0 has 1/ε∞ = 0.288 of exact exchange, by the film's calculated ε∞, and HISS is a double range-separated hybrid. An even number of electrons was relaxed without spin, and then tested for a lower magnetic state in r²SCAN, but in the hybrids only at saddles with a narrow gap. \"HSE06, relaxed\" is no single point, but has each structure converged again in HSE06. At each charge DFT relaxed starting structures about the site, and for a full shell that stayed there a learned potential proposed more. The lowest form at the site was taken, which needn't be the lowest in the cell. Where hops were searched, it then settled, step by step, into any lower minimum that it reaches with its electrons kept, either over less than 0.2 eV or, if that minimum is no hop away, by a way no higher than its lowest hop. Values are for the settled form unless they say otherwise. Only intact H₂ was searched, and a split pair may lie lower. Its turning is treated as a harmonic vibration, which is crude in a wide void. A formation energy has the Fermi level at the conduction edge, counts O from ½O₂ and H from ½H₂ at rest, and has Kumagai and Oba's correction for a charge's images. A level (q/q′) is the Fermi level at which those charges tie. Levels are counted from the same method's conduction edge in the perfect cell, with its atoms at rest, so a negative one is in the gap and a positive one in the band. That edge is at Γ, from a 2×2×2 mesh. Electrons that spread over more than a quarter of the atoms are the band's, and give no value. Atoms' shares and charges, lengths and harmonic wavenumbers are r²SCAN's. A free energy adds the ideal gas and three modes for each atom that comes or goes, and no other change in the film's vibrations or edges. To see whether the glass itself had relaxed, each full shell's form was undone, with any missing O put back in the best of up to 25 holes. A form one hop away wasn't, and may include such a gain. It's the end of one of the lowest few hops, and others may end lower. In, Ga and Zn count as bonded to O within 2.65, 2.35 and 2.5 Å, and to H within 2.45, 2.2 and 2.25. A bond to O is broken or made if it passes that by 0.15 Å on both sides. Coordinates are in Å from the O, the vacant site, the H or the middle of two H.", "film's_making": "The film is modelled by 8 cubic, periodic and stoichiometric cells of 154 atoms, with no surface and no hydrogen of their own. A learned potential cooled each from a melt, at 10 K/ps from 1,900 to 700 K, at no pressure. r²SCAN relaxed the cells to zero pressure, though a cube keeps a shear stress of about 1 GPa, and aged them: it put a vacancy (neutral, and +2) or a proton at each O, or a hydride beside each metal atom, relaxed, undid that and relaxed again, and kept any form that was over 0.04 eV lower with no O–O or metal–metal bond. A wider search can still find lower ones. A sputtered or ALD film isn't made so, and its structure may differ.", "known_errors": "At 34 sites r²SCAN's search was repeated with twice the effort and another seed. Of their 60 forms, 49 kept their energy within 0.05 eV. Seven came out lower, by up to 0.4 eV (about 30% of r²SCAN's gap), and four higher, by up to 0.75. Forms in five compositions were relaxed again in cells eight times as large, in r²SCAN at the lower cutoff and with no new search. Some bare vacancies then gave their electrons to the band, and fell by 0.4 to 1.5 eV (30% of r²SCAN's gap or more), so the small cell can hold forms that a film wouldn't. They were all three neutral ones whose filled level lay within 0.3 eV of the conduction edge, three of 13 from there to 0.7, and seven of nine at +1 within 0.6, but none of 13 deeper forms. With electrons kept at the defect, 39 levels moved by 0.05 eV (root mean square; 4% of that gap), and 81 formation energies by 0.06, but 20 others, in which more than five atoms move over 0.5 Å, by 0.18 (15%). At the same structures, 16 r²SCAN levels differed in VASP by 0.04 eV, and 40 formation energies by 0.07 (root mean squares; 3 and 5% of the gap). From each method's conduction edge, 29 levels lay on average 0.57 eV higher in r²SCAN than in the RPA with G₀W₀'s edge, and 0.40 higher in HSE06 (19 and 14% of G₀W₀'s gap). DD-PBE0's and HISS's differed from the RPA's by 2 and 5% of it (root mean squares), though their gaps are 17% wider.", "lab_check": "We found no measured energy of H₂ in such a film, so that is unchecked. In crystalline ZnO, r²SCAN's harmonic H–H stretch was 1.4% under the one that measured lines imply.", "cell": {"atoms": "In7 Ga21 Zn42 O84", "side_Å": 12.53, "film's_density_g/cm³": 5.44}, "site": "cell 1, site 87, an O that was chosen beside its cell's widest void", "cell's_gap_eV": {"r²SCAN": 1.19, "HSE06": 2.36, "DD-PBE0": 3.43, "HISS": 3.23, "HSE06, relaxed": 2.4}, "charges": [{"charge": "0", "starting_structures": "33, of which 2 went to another place or bonding", "hydrogen_is": "H₂", "hydrogen": [{"nearest_O_Å": 2.328, "other_H_Å": 0.753, "Bader_charge_e": -0.06}, {"nearest_O_Å": 2.303, "other_H_Å": 0.753, "Bader_charge_e": 0.04}], "from_the_chosen_site_Å": 2.59, "film's_change": {"furthest_move": "O by 0.05 Å"}, "atoms_within_3.5_Å_xyz": "H -0.13 0.17 0.31; H 0.13 -0.17 -0.31; Ga 2.02 1.48 -0.19; O 1.96 0.41 -1.59; O -1.74 1.72 0.95; O 0.00 -1.95 -1.84; In -2.72 -0.07 0.26; Ga -0.55 -2.67 -0.27; O 2.48 0.25 1.27; Ga 1.82 -1.41 1.80; O 0.76 -2.65 1.01; O -2.34 0.40 -1.77; O 0.97 2.76 0.50; O -2.14 -2.03 0.48; Zn -0.32 2.59 1.98; Zn -1.44 -1.05 -2.76; O -0.36 2.66 -2.03", "H's_wavenumbers_cm⁻¹": [4201, 749, 547, 517, 360, 311], "formation_energy_eV": {"r²SCAN": 0.09, "HSE06": 0.21, "DD-PBE0": 0.19, "HISS": 0.15, "HSE06, relaxed": 0.21}, "a_lower_form_one_hop_away": {"hop": "from H₂ to one H on metal and a hydroxyl", "barrier_in_r²SCAN_eV": 0.52, "formation_energy_eV": {"r²SCAN": -0.11, "HSE06": -0.01, "DD-PBE0": -0.01, "HISS": 0.04, "HSE06, relaxed": -0.01}}, "to_add_for_a_free_energy_eV": {"for its H, against 0.05 bar of H₂": {"100 °C": 0.62, "250 °C": 0.84, "400 °C": 1.05}}}], "note_on_the_runs": "A run of rough relaxations has up to four, with the time of all and the steps of the longest.", "run_times": ["rough r²SCAN relaxations of a search, in our DFT code, 10 runs (154 to 156 atoms): 39 to 378 s each on 8 vCPUs (AMD EPYC, Intel Xeon).", "relaxations with a learned potential, and not DFT (156 atoms): 5 s on one shared H100.", "r²SCAN relaxation and single point, in our DFT code (156 atoms): 170 s on 8 vCPUs (AMD EPYC).", "single points in HSE06, DD-PBE0, HISS, with the search for lower states, in our DFT code, 2 runs (154 to 156 atoms): 35 to 40 s each on one H200.", "HSE06 relaxation and single point, in our DFT code, 2 runs (154 to 156 atoms): 24 to 32 s each on one H200.", "r²SCAN force constants by finite differences, in our DFT code (156 atoms): 345 s on 8 vCPUs (AMD EPYC).", "the molecule H₂ in each method, in our DFT code (2 atoms): 46 s on one H200.", "rough r²SCAN relaxations of a search, in our DFT code (154 atoms): 11 s on one H200.", "r²SCAN relaxation and single point, in our DFT code (154 atoms): 17 s on one H200.", "single points in r²SCAN, HSE06, DD-PBE0, HISS, with the search for lower states, in our DFT code (154 atoms): 99 s on one H200.", "single points in HSE06, with the search for lower states, in our DFT code (154 atoms): 35 s on one H200."]}